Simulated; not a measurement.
{"fragment": "TaI2", "formula": "TaI2", "face": "ε-TaN(10-11)", "about": "Part of a network of reactions for the thermal atomic layer deposition of TaN on itself. The slab was cut from the crystal at rev-vdW-DF2's lattice (a = 5.210, c = 2.913 Å), and is 9.2 Å thick, with its lowest 58% of atoms held and N outermost. In rev-vdW-DF2 it had the lowest surface energy of 12 endings with the film's own formula, of 4 low-index faces that aren't polar, each in its smallest cell. In rev-vdW-DF2's tests of this slab with Cl, CO and an adatom, a finer k-mesh than the energies' moved an energy of adsorption by up to 0.02 eV (0.7%), a wider cell (where the site was the same) by 0.006 eV (0.3%), and more held layers by 0.03 eV (1.1%), where the percentages are of those energies' mean size. Vibrations are taken on a rigid slab, so by the reduced mass the stretch of a bond to one of its N, other than H's, can be a quarter or more too low. The film is taken to be this form of the crystal, though it may grow in another, or be amorphous.", "method": "Plane-wave PAW DFT. rev-vdW-DF2 made the structures and vibrations, from starts that learned potentials proposed, and r²SCAN+rVV10, optB88-vdW and RPBE are single points on those structures. optB88-vdW is close kin to rev-vdW-DF2, so their agreement shows little, and RPBE has no dispersion, so it binds large fragments too weakly. A star marks what is adsorbed. Each fragment is alone in its cell on a clean face, where a film that grows is crowded and rough. Energies are electronic, with no zero-point energy unless they say so. The slab is Ta48N48, with its lowest 56 atoms held, in a cell of 1.12 nm² by 25 Å, with a dipole correction. Its k-mesh is 2×2 shifted for structures and 3×3 shifted for energies, which are extrapolated from a Gaussian smearing of 0.2 eV. Each energy had a search for lower electronic states. rev-vdW-DF2's also tested for a magnet, and the other methods have spin only where it found one. Free molecules and solids were relaxed in rev-vdW-DF2 too, in cells and meshes of their own, and each method has one cutoff for them and the slab. Atoms count as bonded within 1.22 times the sum of their covalent radii plus 0.1 Å, and hollows of different stacking aren't told apart. Wavenumbers are with the slab held still, so by the reduced mass the stretch of a bond to one of its atoms is too low, by up to about half where that atom is much the lighter.", "search": "The learned potential PET-MAD relaxed 112 starts, which were made by docking it at random sites. It then tried 64 changes to the lowest. Another learned potential relaxed 144 more starts. DFT relaxed 5 of the proposed structures.", "known_errors": ["Against 9 binding energies of H, O and small molecules on Ru, Rh and Ir, derived from measurements, the mean absolute error was 0.33 eV (29% of the mean size) in rev-vdW-DF2, 0.49 (43%) in r²SCAN+rVV10, 0.33 (29%) in optB88-vdW and 0.29 (25%) in RPBE. In rev-vdW-DF2, all of them were too strong. RPBE's error is mostly that of NH₃ and two alkanes, which it binds too weakly or not at all. In rev-vdW-DF2, 7 differences between them of over 0.2 eV (0.61 on average) were 25% off, and 100% had the right sign. So rev-vdW-DF2 missed our pass mark (0.2 eV and 25%, with differences under 50% off and 85% right in sign). Trends between faces are barely tested. No measured case had a halogen, a precursor or a large ligand, or was on Mo or a compound.", "In all 26 whole reactions that were checked against tabulated enthalpies (of metal halides, carbonyls and RuO₄), all four methods put the way from the gaseous precursor to the film too far uphill, by a mean 1.6 to 1.9 eV a molecule (47% to 57% of the mean size). Their spread doesn't show this error, and how it's shared among the steps is unknown.", "A random 75 early fragments were searched again, about three times as hard and from another seed. In rev-vdW-DF2 that found a state over 0.1 eV lower (3% of a mean formation energy) in 6 of them, by at most 0.8 eV. The larger ones among them had had about 50 to 65 starts on PET-MAD, where later ones have 112."], "first_starts_that_became_something_else_on_PET-MAD": {"TaI* + I*": 13}, "formation_energy_eV": {"reaction": "Ta(solid) + 2 HI(g) → TaI2* + H2(g)", "rev-vdW-DF2": -3.87, "r²SCAN+rVV10": -4.1, "optB88-vdW": -3.97, "RPBE": -2.73, "range": "1.37 eV, 37% of their mean size (0.23 eV without RPBE)", "signs": "agree"}, "in_rev-vdW-DF2": {"bonded": "Ta to 2 N and 4 Ta; I to 1 Ta; I to 2 Ta", "bonds_to_the_slab_Å": {"Ta1–N(s)": [2.02, 2.03], "Ta1–Ta(s)": [2.81, 2.83, 3.1, 3.28], "I2–Ta(s)": [3.08], "I3–Ta(s)": [3.0, 3.17]}, "own_bonds_Å": {"Ta1–I2": 2.77, "Ta1–I3": 2.83}, "bader_charge_e": 0.3, "bader_charges_e": {"Ta1": 1.3, "I2": -0.51, "I3": -0.48}, "work_function_eV": {"clean": 4.28, "with_it": 4.12}, "d_band_centre_of_the_bonded_atoms_when_clean_eV": 0.95, "largest_move_of_a_slab_atom_Å": 0.22, "wavenumbers_cm-1": "32 48 55 67 86 113 148 170 196", "poses_and_their_eV_above_it_on_the_structures_mesh": [["Ta to 2 N and 4 Ta; I to 1 Ta; I to 2 Ta", 0.0], ["Ta to 2 N and 4 Ta; I to 1 Ta (×2)", 0.07], ["Ta to 2 N and 4 Ta; I to 3 Ta", 0.07], ["Ta to 2 N and 4 Ta; I to 2 Ta", 0.07]], "structure_Å": "Ta1 0.00 0.00 0.94; I2 0.70 2.34 2.25; I3 1.96 -1.88 1.72; Ta(s) -1.72 0.17 -1.28; Ta(s) 0.24 2.79 -0.77; Ta(s) 0.22 -2.51 -0.86; N(s) 0.36 0.73 -0.91; Ta(s) 2.43 0.06 -0.52; N(s) -1.26 -1.40 0.19"}, "doubts": ["Some of these results are doubtful; see the notes after them."], "notes_on_the_results": {"doubts": ["In DFT 1 of its 5 starts didn't stay whole, and the lowest of those became TaI* + I*, so this minimum may be a high and short-lived one, whose energy is no guide to how strongly the face binds it."]}, "run_times": ["a search for a fragment's poses with the learned potential PET-MAD (99 atoms): 366 s on 16 vCPUs (AMD EPYC).", "relaxations with a learned potential, and not DFT (99 atoms): 19 s on one shared H100.", "rev-vdW-DF2 relaxation of a slab, 6 runs (96 to 99 atoms): 72 to 873 s each on 16 vCPUs (AMD EPYC, Intel Xeon).", "rev-vdW-DF2 single point on a slab, with a search for lower electronic states, 4 runs (96 to 99 atoms): 51 to 1,028 s each on 16 vCPUs (AMD EPYC, Intel Xeon).", "r²SCAN+rVV10 single point on a slab, with a search for lower electronic states, 2 runs (96 to 99 atoms): 514 to 741 s each on 16 vCPUs (Intel Xeon).", "optB88-vdW single point on a slab, with a search for lower electronic states, 2 runs (96 to 99 atoms): 78 to 103 s each on 16 vCPUs (AMD EPYC, Intel Xeon).", "RPBE single point on a slab, with a search for lower electronic states, 2 runs (96 to 99 atoms): 104 to 153 s each on 16 vCPUs (AMD EPYC, Intel Xeon).", "rev-vdW-DF2 force constants of an adsorbate by finite differences in the DFT code (99 atoms): 1,368 s on 16 vCPUs (Intel Xeon)."]}